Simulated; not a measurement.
{"formula": "KDy(CO3)2", "space_group": "C2/c", "property": "electric field gradients and quadrupole couplings", "method": {"name": "r²SCAN", "program": "our DFT code", "known_error": "In our tests on 74 crystals, 83 quadrupole couplings of various elements lay typically 10% from the measured ones, and within 25% four times in five, though small ones can be far off."}, "notes": ["The gradients are for atoms at rest. Vzz is the tensor's principal value of largest size. A coupling is the size of eQVzz/h, for the isotope's tabulated quadrupole moment Q (Stone, IAEA, INDC(NDS)-0833, 2021). A site's number counts its element's sites in the structure's order.", "Any hyperfine field from the 4f moments of Dy is left out.", "The remaining notes are on the crystal's structure and ground state.", "Dy is calculated as trivalent, with its 4f electrons held in the core, so their moment and levels are left out. Its PAW file is pslibrary's, regenerated with an added f projector that was set by agreement with VASP.", "The gap in r²SCAN is usually too narrow, but the 4f levels that are left out, above all Pr's and Tb's, can really lie inside a wide gap, and make the real one narrower still."], "caution": "Some of these results are doubtful; see the notes after them.", "structure": {"cell": {"a": 8.379, "b": 9.544, "c": 6.902, "beta": 110.15}, "sites": [["K", "4e", 0, 0.1229, 0.25], ["Dy", "4e", 0, 0.5936, 0.25], ["C", "8f", 0.231, 0.3754, 0.2549], ["O", "8f", 0.0846, 0.3828, 0.1048], ["O", "8f", 0.1739, 0.2306, 0.7239], ["O", "8f", 0.232, 0.0215, 0.6185]], "relaxed_in": "r²SCAN", "starting_structure": "a calculated one from the Materials Project"}, "values": {"sites": {"K": {"Vzz_1e21_V_per_m2": 0.88, "asymmetry": 0.3, "Vzz_axis": "along b", "isotope": "39K", "quadrupole_coupling_size_MHz": 1.29, "highest_NQR_line_MHz": 0.655}, "Dy": {"Vzz_1e21_V_per_m2": null}, "C": {"Vzz_1e21_V_per_m2": 2.9, "asymmetry": 0.24}, "O1": {"Vzz_1e21_V_per_m2": 12.3, "asymmetry": 0.6, "isotope": "17O", "quadrupole_coupling_size_MHz": 7.64, "highest_NQR_line_MHz": 2.16}, "O2": {"Vzz_1e21_V_per_m2": -12.7, "asymmetry": 0.91, "isotope": "17O", "quadrupole_coupling_size_MHz": 7.89, "highest_NQR_line_MHz": 2.12}, "O3": {"Vzz_1e21_V_per_m2": 11.1, "asymmetry": 0.94, "isotope": "17O", "quadrupole_coupling_size_MHz": 6.9, "highest_NQR_line_MHz": 1.84}}}, "ground_state": {"method": "r²SCAN", "program": "our DFT code", "energy_above_hull_meV_per_atom": 0, "magnetic_order_without_4f_moments": "none"}, "notes_on_the_results": {"notes": ["In 10²¹ V/m², Vzz comes out as +7.77 (asymmetry 0.96) at Dy. That isn't given as a value, since the 4f electrons are frozen as a round shell, which leaves out their own gradient.", "Where the asymmetry is near 1, Vzz's sign and axis say little."]}, "run_times": {"this_property": ["Our DFT code, r²SCAN single point with electric field gradients (20 atoms, 160 k-points): 7 s on 16 vCPUs (AMD EPYC)."]}}